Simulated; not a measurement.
{"formula": "La5ZnSi3", "space_group": "P-62m", "property": "orbital make-up of the electronic states", "method": {"name": "r²SCAN, with Löwdin's projections of the states", "program": "our DFT code", "known_error": "In our tests on 61 crystals, our DFT code and VASP agreed within 0.05 eV on a centre and 1 point on a share nine times in ten, but another choice of orbitals often changes a share by 10 to 60% of itself, and typically moves a centre by 0.1 eV, or by 0.3 for an early metal's d and 0.7 for a metal's p."}, "notes": ["Our DFT code projects the states on free atoms' orbitals, made orthogonal by Löwdin's method, and our own script averages over energy, so counts and shares are approximate.", "A shell's centre is the mean energy of the middle 80% of its filled states, over all its element's atoms, and its marks are the means around their 10% and 90% points. Its count includes its share of the bonds, so a formally empty shell has one too.", "In our tests against measurement (in arXiv:1505.05245 and arXiv:2007.11150), r²SCAN put the d states of Zn and Cd 1.6 to 3.2 eV too high.", "Energies are from the Fermi level, and states are counted down to −12 eV, or −17 for La 5d, Zn 3d and Si 3p. A shell may have gaps between its marks, so its centre is a mean and needn't be a level. Weight in a distant band can pull a mark far out, and the centre too.", "Densities of states are of both spins, and are converged to about 5%, except beside narrow peaks and in dips. Those at the Fermi level are averaged over about 0.1 eV, so beside a steep edge they take in its tail.", "The rest of the states lies in shells that aren't named, such as most elements' outer s, or in no orbital, as between the atoms. Most metals' empty p shells aren't projected on, so their neighbours' counts and shares take in part of that weight.", "The d shell of La is wide enough to take in part of the neighbours' states, so its weight in the filled states and at the Fermi level can be too high.", "The f shell of La is empty in the free atom, so its count is mixed in from other states, and its weight in the filled states and at the Fermi level depends much on the projection.", "The remaining notes are on the crystal's structure and ground state.", "r²SCAN can give a metal moments that are too large, or that the real one lacks, and can choose the wrong order."], "structure": {"cell": {"a": 9.238, "c": 6.709}, "sites": [["La", "3f", 0.2686, 0, 0], ["La", "3g", 0.6997, 0, 0.5], ["La", "4h", "1/3", "2/3", 0.2339], ["Zn", "2e", 0, 0, 0.3004], ["Si", "3f", 0.6199, 0, 0], ["Si", "3g", 0.3591, 0, 0.5]], "relaxed_in": "r²SCAN", "starting_structure": "a guess, made by putting other elements into another crystal's structure, and relaxing or resizing it with learned potentials"}, "values": {"filled_shells": {"La 5d": {"electrons_per_atom": 2.2, "centre_eV": -1.84, "lower_mark_eV": -5.8, "upper_mark_eV": -0.3}, "La 4f": {"electrons_per_atom": 0.2, "centre_eV": -1.22, "lower_mark_eV": -3.8, "upper_mark_eV": -0.2}, "Zn 3d": {"electrons_per_atom": 9.9, "centre_eV": -7.61, "lower_mark_eV": -7.8, "upper_mark_eV": -7.4}, "Si 3p": {"electrons_per_atom": 3.0, "centre_eV": -1.65, "lower_mark_eV": -2.7, "upper_mark_eV": -0.7}}, "states_at_the_fermi_level_per_eV_per_atom": 0.71, "mean_states_per_eV_per_atom_in_ranges_from_the_fermi_level": {"−1.5 to 0 eV": 0.77, "−0.3 to 0 eV": 0.56, "0 to 0.3 eV": 1.02, "0 to 1.5 eV": 0.93}, "shares_at_the_fermi_level_percent": {"La 5d": 71, "Si 3p": 11, "La 4f": 7, "the rest": 11}, "states_at_the_fermi_level_per_eV_per_atom_of_its_element": {"La 5d": 0.9, "La 4f": 0.094, "Zn 3d": 0.006, "Si 3p": 0.23}}, "ground_state": {"method": "r²SCAN", "program": "our DFT code", "energy_above_hull_meV_per_atom": 102, "magnetic_order": "ferromagnetic"}, "notes_on_the_results": {"notes": ["Within 1.5 eV of the Fermi level the density of states, per eV and atom and averaged over about 0.1 eV, is highest (1.29) at the upper end of that range. Within 1.5 eV of the Fermi level it is lowest (0.51) at −0.20 eV.", "The remaining notes are on the crystal's structure and ground state.", "The crystal's relaxation began in space group P6_3/mcm with 18 atoms in the primitive cell, and didn't keep that symmetry."]}, "run_times": {"this_property": ["Our DFT code, r²SCAN single point with density of states (36 atoms, 75 k-points, 320-point k-mesh for the density of states, spin-polarised): 6.7 min on 16 vCPUs (AMD EPYC)."]}}